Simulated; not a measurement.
{"step": "CH2C(O)NC* + O* → CHC(O)NC* + OH*", "face": "Ru(10-15)", "about": "Part of a network of reactions for the thermal atomic layer deposition of Ru on itself. The slab was cut from the crystal at rev-vdW-DF2's lattice (a = 2.711, c = 4.276 Å), and is 7.2 Å thick, with its lowest 50% of atoms held. It has narrow (0001) terraces, between steps of both close-packed sorts. In rev-vdW-DF2's tests of this slab with Cl, CO and an adatom, a finer k-mesh than the energies' moved an energy of adsorption by up to 0.01 eV (0.6%), a wider cell (where the site was the same) by 0.01 eV (0.6%), and more held layers by 0.13 eV (7.0%), where the percentages are of those energies' mean size.", "method": "Plane-wave PAW DFT in our DFT code. rev-vdW-DF2 made the structures and vibrations, from starts that learned potentials proposed, and r²SCAN+rVV10, optB88-vdW and RPBE are single points on those structures. optB88-vdW is close kin to rev-vdW-DF2, so their agreement shows little, and RPBE has no dispersion, so it binds large fragments too weakly. A star marks what is adsorbed. Each fragment is alone in its cell on a clean face, where a film that grows is crowded and rough. Energies are electronic, with no zero-point energy unless they say so. The slab is Ru80, with its lowest 40 atoms held, in a cell of 1.35 nm² by 22.5 Å, with a dipole correction. Its k-mesh is 2×2 shifted for structures and 3×3 for energies, which are extrapolated from a Gaussian smearing of 0.2 eV. Each energy had a search for lower electronic states. rev-vdW-DF2's also tested for a magnet, and the other methods have spin only where it found one. Wavenumbers are with the slab held still, so by the reduced mass the stretch of a bond to one of its atoms is too low, by up to about half where that atom is much the lighter. Reactants and products are each at their lowest found, and apart, from runs that aren't among those timed here. Atoms count as bonded within 1.22 times the sum of their covalent radii plus 0.1 Å, and hollows of different stacking aren't told apart.", "search": "The learned potential PET-MAD began 18 scans and 40 guesses with the bonds half made, and refined the lowest, which it also tried at 24 other places. Another learned potential climbed from 32 copies of the lowest tops. DFT tried 2 of the lowest paths, and a lower one may exist. Moves between sites and conformers are taken to be faster than the step. One calculator jumped between all these structures, which is the likely cause of any warning on its trajectory's energy.", "known_errors": ["Against 15 barriers of small molecules on Ru, Rh, Ir and NiAl, derived from measurements (three are those of functionals that match molecular beams, one of them RPBE), the mean absolute error was 0.41 eV (46% of the mean size) in rev-vdW-DF2, 0.50 (55%) in r²SCAN+rVV10, 0.35 (39%) in optB88-vdW and 0.16 (18%) in RPBE. On average rev-vdW-DF2 put the 7 from the gas 0.56 eV (77%) too low, the 5 splittings on the surface 0.29 eV (31%) too low and the 3 recombinations 0.28 eV (22%) too high. In rev-vdW-DF2, 29 differences between them of over 0.2 eV (0.87 on average) were 58% off, and 86% had the right sign. So rev-vdW-DF2 missed our pass mark (0.2 eV and 25%, with differences under 50% off and 85% right in sign). RPBE met it. Trends between faces are barely tested. No measured case had a halogen, a precursor or a large ligand, or was on Mo or a silicide.", "A random 162 steps were searched again on PET-MAD alone, about three times as hard and from another seed. In rev-vdW-DF2 its top was over 0.1 eV lower (about 14% of a typical barrier) in 24, and that much higher in 11. Only 10 of the lower ones were converged saddles that lead to the products, and those were at most 0.5 eV lower.", "As a test of the program alone, VASP made r²SCAN+rVV10 single points on the same structures for 1099 steps of smaller fragments without spin. Its barriers differed from our DFT code's by a mean 0.004 eV (0.6% of their mean size), and by at most 0.03."], "outcome": "The top is a saddle that was converged on DFT's forces, with a negative curvature along its mode. DFT relaxations from its two sides gave the structures before and after it. Those could stop at 0.05 eV/Å, so either may be a shelf and no true minimum.", "top_above_the_reactants_eV": {"rev-vdW-DF2": 1.51, "r²SCAN+rVV10": 1.61, "optB88-vdW": 1.6, "RPBE": 1.86, "range": "0.35 eV, 21% of their mean size (0.10 eV without RPBE)"}, "reaction_energy_eV": {"rev-vdW-DF2": 0.6, "r²SCAN+rVV10": 0.61, "optB88-vdW": 0.71, "RPBE": 0.85, "range": "0.25 eV, 36% of their mean size (0.11 eV without RPBE)", "signs": "agree"}, "rates": {"about": "By transition-state theory, at kT/h over the highest in free energy of the top and the two sides, with no tunnelling, diffusion or count of equivalent paths. Where two fragments meet, a constant is per site, and is to be multiplied by both coverages. The adsorbate's atoms vibrate harmonically on a rigid slab, with imaginary modes and those under 50 cm⁻¹ raised to that, which understates the entropy of what is loosely bound.", "°C": [200, 300, 400], "forward": {"rev-vdW-DF2_zero_point_change_to_the_top_eV": -0.16, "rev-vdW-DF2_prefactor_over_the_top_at_300_°C_per_s": "4.8e+12", "log10_rate_constant_per_s": {"rev-vdW-DF2": [-1.7, 0.9, 2.7], "r²SCAN+rVV10": [-2.8, 0.0, 1.9], "optB88-vdW": [-2.7, 0.1, 2.0], "RPBE": [-5.5, -2.3, 0.0], "range": [3.8, 3.2, 2.7], "range_without_RPBE": [1.1, 0.9, 0.8]}}, "backward": {"rev-vdW-DF2_zero_point_change_to_the_top_eV": -0.09, "rev-vdW-DF2_prefactor_over_the_top_at_300_°C_per_s": "2.1e+12", "log10_rate_constant_per_s": {"rev-vdW-DF2": [3.7, 5.2, 6.2], "r²SCAN+rVV10": [2.7, 4.3, 5.5], "optB88-vdW": [3.9, 5.3, 6.4], "RPBE": [2.6, 4.3, 5.5], "range": [1.3, 1.0, 0.9], "range_without_RPBE": [1.2, 1.0, 0.9]}}}, "in_rev-vdW-DF2": {"apart": {"CH2C(O)NC*": "C to 3 Ru; N to 1 Ru; C to 2 Ru; C to 1 Ru; O to 1 Ru", "O*": "O to 2 Ru", "CHC(O)NC*": "C to 4 Ru; N to 2 Ru; C to 1 Ru; C to 2 Ru; O to 1 Ru", "OH*": "O to 2 Ru"}, "along_the_path": {"before": {"eV_against_the_top_on_the_structures_mesh": -1.57, "parting_C4–H5_Å": 1.09, "forming_H5–O8_Å": 2.54, "bonded": "C to 4 Ru; N to 2 Ru; C to 1 Ru; O to 1 Ru; O to 2 Ru"}, "top": {"eV_against_the_top_on_the_structures_mesh": 0.0, "parting_C4–H5_Å": 1.56, "forming_H5–O8_Å": 1.14, "bonded": "C to 4 Ru; N to 2 Ru; C to 1 Ru; O to 1 Ru; O to 2 Ru"}, "after": {"eV_against_the_top_on_the_structures_mesh": -0.57, "parting_C4–H5_Å": 3.33, "forming_H5–O8_Å": 0.98, "bonded": "C to 4 Ru; N to 2 Ru; C to 1 Ru; C to 2 Ru; O to 1 Ru; O to 2 Ru"}}, "at_the_top": {"bonds_to_the_slab_Å": {"C1–Ru(s)": [2.1, 2.13, 2.2, 2.21], "N2–Ru(s)": [2.16, 2.25], "C4–Ru(s)": [2.12], "O7–Ru(s)": [2.13], "O8–Ru(s)": [2.01, 2.04]}, "own_bonds_Å": {"C1–N2": 1.39, "N2–C3": 1.43, "C3–C4": 1.42, "C4–H6": 1.1, "C3–O7": 1.31, "H5–O8": 1.14}, "bader_charge_e": -2.02, "bader_charges_e": {"C1": -0.11, "N2": -1.02, "C3": 0.95, "C4": -0.33, "H5": 0.48, "H6": 0.04, "O7": -1.07, "O8": -0.96}, "work_function_eV": {"clean": 4.87, "with_it": 5.14}, "d_band_centre_of_the_bonded_atoms_when_clean_eV": -1.44, "largest_move_of_a_slab_atom_Å": 0.09, "wavenumbers_cm-1": "1076i 140 187 255 281 305 327 367 383 435 474 561 578 632 711 750 854 1032 1086 1153 1185 1212 1339 2998", "structure_Å": "C1 0.00 0.00 0.05; N2 -1.02 -0.81 0.53; C3 -0.66 -2.07 1.11; C4 -1.65 -3.08 1.21; H5 -3.16 -3.05 1.60; H6 -1.27 -3.99 1.69; O7 0.62 -2.24 1.36; O8 -4.29 -3.22 1.53; Ru(s) -0.41 -1.47 -1.53; Ru(s) -0.69 1.25 -1.48; Ru(s) 1.82 -1.24 -0.08; Ru(s) 1.53 1.47 -0.11; Ru(s) -2.77 -0.40 -0.67; Ru(s) -2.44 -3.11 -0.76; Ru(s) -4.76 -1.93 0.05; Ru(s) -4.42 -4.65 0.07"}}, "run_times": ["a search for a fragment's poses with the learned potential PET-MAD (87 atoms): 559 s on 16 vCPUs (Intel Xeon).", "a search for a step's saddles with the learned potential PET-MAD (88 atoms): 1,127 s on 16 vCPUs (Intel Xeon).", "rev-vdW-DF2 search for a saddle and its ends in our DFT code, with the learned potential PET-MAD choosing the steps, 2 runs (88 atoms): 483 to 1,209 s each on 16 vCPUs (AMD EPYC, Intel Xeon).", "rev-vdW-DF2 relaxation of a slab in our DFT code (80 atoms): 45 s on 16 vCPUs (AMD EPYC).", "rev-vdW-DF2 single point on a slab in our DFT code, with a search for lower electronic states, 3 runs (80 to 88 atoms): 29 to 676 s each on 16 vCPUs (AMD EPYC, Intel Xeon).", "r²SCAN+rVV10 single point on a slab in our DFT code, with a search for lower electronic states, 2 runs (80 to 88 atoms): 156 to 229 s each on 16 vCPUs (AMD EPYC).", "optB88-vdW single point on a slab in our DFT code, with a search for lower electronic states, 2 runs (80 to 88 atoms): 54 to 212 s each on 16 vCPUs (AMD EPYC, Intel Xeon).", "RPBE single point on a slab in our DFT code, with a search for lower electronic states, 2 runs (80 to 88 atoms): 37 to 62 s each on 16 vCPUs (AMD EPYC, Intel Xeon).", "searches for saddles and their ends with a learned potential, and not DFT (88 atoms): 34 s on one shared H100.", "rev-vdW-DF2 force constants of an adsorbate by finite differences in our DFT code, 2 runs (88 atoms): 1,609 to 2,034 s each on 16 vCPUs (Intel Xeon)."]}